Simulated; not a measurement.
{"formula": "NaFe2(HPO4)(PO4)", "space_group": "P-1", "property": "Bader charges", "method": {"name": "r²SCAN+U (U = 2.5 eV on Fe), with Bader's analysis of the density", "program": "our DFT code", "known_error": "In our tests on over 100 crystals, our DFT code's and VASP's mean charges of an element differed by 0.01 e in the median, and by about 0.3 e at most, in perchlorates, where our DFT code's match a calculation with all the electrons."}, "notes": ["Sites are numbered by element in the order of the structure's list, and are given only where an element's atoms differ by 0.05 e or more.", "A Bader charge is not an oxidation state: in a salt it's usually smaller, and in an alloy it also counts how the atoms share the space.", "Our own script averages the atoms' charges, and gives any maximum of the density on a bond between two like atoms of a non-metal or metalloid to those atoms.", "The remaining notes are on the crystal's structure and ground state.", "In our tests on oxides, the gap in r²SCAN with a U missed measured ones by 0.5 eV on average, and was about as often too wide as too narrow.", "r²SCAN+U can choose the wrong magnetic order, or give one to a crystal that really has none."], "values": {"mean_charges_e": {"Na": 0.91, "Fe": 1.5, "H": 0.67, "P": 3.88, "O": -1.54}, "charges_of_unlike_sites_e": {"O1": -1.56, "O2": -1.54, "O3": -1.55, "O4": -1.49, "O5": -1.56, "O6": -1.54, "O7": -1.55, "O8": -1.55}, "mean_basin_volumes_Å3": {"Na": 9.0, "Fe": 12.2, "H": 1.4, "P": 2.8, "O": 16.9}}, "structure": {"cell": {"a": 5.192, "b": 8.501, "c": 8.866, "alpha": 94.53, "beta": 100.69, "gamma": 105.28}, "sites": [["Na", "2i", 0.0745, 0.313, 0.3133], ["Fe", "2i", 0.1839, 0.8804, 0.0931], ["Fe", "2i", 0.2779, 0.396, 0.7271], ["H", "2i", 0.4256, 0.9383, 0.624], ["P", "2i", 0.3517, 0.7473, 0.4263], ["P", "2i", 0.3781, 0.2571, 0.063], ["O", "2i", 0.1001, 0.6005, 0.365], ["O", "2i", 0.2069, 0.2587, 0.899], ["O", "2i", 0.1895, 0.1185, 0.1289], ["O", "2i", 0.3034, 0.8238, 0.584], ["O", "2i", 0.348, 0.7736, 0.9469], ["O", "2i", 0.38, 0.8792, 0.3171], ["O", "2i", 0.3893, 0.3085, 0.5396], ["O", "2i", 0.4167, 0.4178, 0.166]], "relaxed_in": "r²SCAN+U (U = 2.5 eV on Fe)", "starting_structure": "a calculated one from the Materials Project"}, "ground_state": {"method": "r²SCAN+U", "program": "our DFT code", "energy_above_hull_meV_per_atom": 22, "magnetic_order": "ferrimagnetic"}, "notes_on_the_results": {"notes": ["The basins leave out 4% of the cell, where the density is under 0.001 electrons per bohr³.", "The remaining notes are on the crystal's structure and ground state.", "Its opposed Fe moments are equal, as in an antiferromagnet, and it counts as ferrimagnetic only because no symmetry relates their sites."]}, "run_times": {"this_property": ["Our DFT code, r²SCAN+U single point with Bader charges (28 atoms, 120 k-points, spin-polarised): 2.2 min on 16 vCPUs (AMD EPYC)."]}}